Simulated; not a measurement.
{"material": "amorphous Hf₇₁Al₂₉ oxide", "nominal_atomic_percent": {"Al": 10.16, "Hf": 24.87, "O": 64.97}, "how_its_cells_were_made": "The learned potential PET-MAD-S 1.6 cooled 6 melts of about 99 atoms (starting temperature 4200 to 4500 K) at 92 to 98 K/ps, with its pressure corrected to DFT's, to 45% of their starting temperature, and then to 300 K in a few ps. VASP, in r²SCAN+rVV10 without spin, then relaxed each glass's atoms and volume at 0 K. Springs kept the hot anions from pairing. So fast a quench leaves more disorder than a real glass has, and the composition may really crystallise or unmix.", "cell": "Number 4 of 6. One cell's values scatter about the glass's.", "atoms_in_the_cell": {"Al": 10, "Hf": 24, "O": 63}, "structure": {"method": "A learned potential's quench, last relaxed in r²SCAN+rVV10 by our DFT code.", "cubic_cell_side_angstrom": 10.476, "positions_angstrom": {"Al": [[2.96, 1.08, 9.44], [9.29, 2.24, 2.78], [6.12, 5.02, 7.3], [8.66, 2.42, 9.57], [3.25, 2.47, 1.64], [0.53, 1.16, 0.97], [0.65, 2.98, 8.96], [2.92, 7.62, 3.68], [2.33, 0.05, 3.17], [3.8, 3.95, 5.16]], "Hf": [[5.46, 1.6, 6.63], [6.26, 2.99, 3.07], [3.25, 8.51, 6.74], [0.89, 4.26, 3.17], [8.28, 5.02, 1.02], [8.37, 0.3, 7.48], [5.63, 6.07, 4.37], [0.03, 9.12, 5.61], [8.49, 9.7, 0.26], [4.26, 5.18, 1.56], [0.66, 9.07, 9.19], [2.84, 8.62, 0.85], [2.01, 1.16, 6.32], [5.41, 3.41, 9.67], [5.56, 7.55, 9.59], [6.44, 8.7, 5.94], [5.38, 10.07, 2.39], [10.24, 7.24, 2.27], [9.59, 2.61, 5.85], [1.08, 5.89, 6.05], [8.69, 5.59, 4.84], [8.21, 10.1, 3.52], [2.63, 5.87, 9.19], [8.47, 6.97, 8.17]], "O": [[6.24, 9.69, 4.17], [1.5, 10.16, 1.7], [6.62, 7.58, 7.63], [8.06, 3.26, 2.03], [6.39, 10.29, 7.2], [10.23, 0.55, 6.5], [7.76, 5.45, 6.84], [8.44, 6.35, 2.59], [1.26, 4.59, 8.68], [5.72, 2.15, 4.79], [7.26, 7.15, 4.86], [0.14, 6.09, 4.13], [7.39, 8.18, 9.92], [9.62, 2.59, 8.04], [8.82, 1.37, 4.24], [4.65, 4.27, 3.58], [3.67, 4.37, 10.12], [8.79, 5.85, 9.71], [9.83, 8.79, 3.65], [1.84, 7.35, 2.29], [9.97, 7.23, 6.51], [2.24, 1.85, 0.37], [2.57, 6.49, 7.29], [9.93, 8.33, 0.6], [1.78, 1.74, 8.28], [7.06, 4.59, 4.25], [10.41, 0.18, 10.03], [1.03, 2.51, 5.31], [1.56, 10.35, 4.71], [4.65, 7.8, 5.39], [3.64, 1.18, 2.77], [10.04, 4.61, 6.24], [2.51, 9.87, 9.72], [3.9, 6.79, 0.3], [5.58, 5.57, 8.9], [5.82, 3.33, 7.66], [6.56, 1.13, 2.41], [4.94, 3.03, 1.32], [9.23, 0.61, 1.8], [2.29, 4.82, 4.78], [3.55, 2.56, 6.16], [7.69, 1.89, 6.56], [9.26, 8.95, 8.35], [6.23, 5.32, 1.32], [0.58, 2.29, 2.48], [4.17, 8.21, 8.42], [3.81, 0.0, 6.5], [4.57, 1.64, 9.12], [2.6, 4.04, 2.11], [8.41, 9.47, 5.7], [10.18, 2.66, 10.47], [1.62, 7.44, 9.94], [10.45, 5.21, 1.63], [1.91, 7.75, 5.14], [4.8, 9.16, 0.65], [7.93, 0.79, 9.45], [7.4, 3.52, 10.02], [7.3, 9.26, 1.87], [1.41, 9.27, 7.26], [3.51, 9.16, 3.02], [4.89, 5.15, 6.0], [9.52, 3.73, 4.01], [4.27, 6.68, 3.02]]}}, "density": {"method": "The volume that VASP's r²SCAN+rVV10 gave after the learned potential's quench.", "known_error": "It was 4% from the measured density (root mean square) in 45 oxide glasses and dense films.", "g_per_cm3": 8.03}, "thermal_conductivity": {"method": "Calculated by the harmonic theory of Allen and Feldman, in r²SCAN+rVV10 without spin, by our plane-wave PAW DFT code. That relaxed the cell's atoms again at its volume, to 0.003 eV/Å, and found its force constants by perturbation theory, at 500 eV and Γ. They were interpolated to 4×4×4 wavevectors, with the long-ranged forces of the Born charges. A mode's diffusivity sums its couplings to the others by the heat flux, and we gave that sum's delta function a Gaussian's standard deviation of 1.3 meV, which is four spacings of the lower half of the modes. The modes have Bose–Einstein statistics, and the structure is frozen at every temperature. Anharmonicity, the long free paths of sound waves, any electrons' heat and a film's interfaces are left out.", "known_error": "It usually reads low, and it failed its check on films. For about 55 bulk oxide glasses at room temperature, it gave a median 0.8 of the measured value, and 0.65 to 1.1 for eight in ten. About a quarter of those were measured as diffusivities, which we multiplied by our own heat capacities. For 19 oxide and nitride films the median was 0.8 too, but that range was 0.5 to 1.6, and it predicted the changes between one laboratory's films no better than assuming none. In–Zn and In–Ga–Zn oxides read 0.45 to 0.75, and no oxide of Hf or Zr could be checked. Other temperatures are nearly unchecked, and the cold values can be much lower still, as Si₃N₄'s was at 100 K.", "at_300_k_w_per_m_k": 0.869, "along_x_y_and_z_at_300_k_w_per_m_k": [0.946, 0.864, 0.798], "by_temperature_w_per_m_k": {"100 K": 0.415, "150 K": 0.577, "200 K": 0.704, "250 K": 0.799, "300 K": 0.869, "400 K": 0.96, "500 K": 1.01, "600 K": 1.04}}, "dielectric_response": {"method": "Perturbation theory in r²SCAN+rVV10 by our DFT code, on a shifted 2×2×2 mesh, with the ions' part from the harmonic modes at Γ. One soft mode can dominate that part in a cell.", "known_error": "These weren't themselves checked against measurements. In 356 oxide cells both constants were a median 2% above those of a method in VASP, whose static constant erred by about 25% against measured oxides. That one was 1.6 to 1.8 times too high for five of nine films with much La or Zr, and only 0.4 to 0.6 of the four highest measured constants, those of Nb₂O₅, SrTa₂O₆, LaLuO₃ and a bismuth borate.", "electronic_dielectric_constant": 4.02, "static_dielectric_constant": 17.6, "mean_born_charges_e": {"Al": 2.98, "Hf": 4.88, "O": -2.33}}, "run_times": ["r²SCAN+rVV10 relaxation, perturbation theory with a field and Allen–Feldman sums in our DFT code (97 atoms): 609 s on 16 vCPUs (AMD EPYC)."]}